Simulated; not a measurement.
{"formula": "Pt12Si5", "space_group": "I4/m", "property": "surface energy and work function", "of": {"face": "(1 0 0)", "terminations": ["Si, with Pt at 0.53 Å beneath it as cut", "Pt, with Si at 0.21 Å beneath it as cut"]}, "method": {"name": "r²SCAN on a slab", "program": "dft", "known_error": "In our r²SCAN tests, work functions were 0.2 eV too low on average and up to 0.7 (37 faces of 16 crystals), and five elements' mean surface energies within 21% of measurement; compounds' are untested."}, "notes": ["The surface stress is rough: in our test on one face of a metal, it went from 0.8 to 1.9 N/m with the mesh and the thickness.", "The cut breaks 22.8 Pt–Si (2.41 to 2.64 Å) and 19.0 Pt–Pt (2.74 to 2.87 Å) bonds per nm², for the two new faces together.", "The slab's two sides differ, so its energy and stress are their means, and any pair of numbers is in the order of the terminations.", "The slab is bare and stoichiometric. A learned potential (PET-OMat) chose its cut and starting positions, from which r²SCAN relaxed it, with its middle held. A reconstruction may have been missed, and no other thickness was tried.", "The values leave out spin–orbit coupling.", "The remaining notes are on the crystal's structure and ground state.", "A real form can lie above another if it is made at high pressure or temperature. DFT can also misrank two forms, as r²SCAN puts rutile above anatase, and hcp Co above bcc."], "caution": "Some of these results are doubtful; see the notes after them.", "values": {"mean_surface_energy_J_per_m2": 1.58, "work_function_eV": [5.02, 5.26], "mean_tensile_surface_stress_averaged_over_directions_N_per_m": 2.6, "outer_atoms_move_out_from_slab_middle_A": [{"Si": -0.08}, {"Pt": -0.33}]}, "structure": {"cell": {"a": 9.53, "c": 5.527}, "sites": [["Pt", "8h", 0.0552, 0.3674, 0], ["Pt", "16i", 0.1217, 0.8255, 0.2499], ["Si", "2a", 0, 0, 0], ["Si", "8h", 0.1967, 0.5768, 0]], "relaxed_in": "r²SCAN", "starting_structure": "a calculated one from the Materials Project", "slab": {"atoms": 51, "thickness_A": 14.3, "surface_cell": {"a": 5.53, "b": 9.53, "gamma": 90.0}}}, "ground_state": {"method": "r²SCAN", "program": "dft", "energy_above_hull_meV_per_atom": 122, "magnetic_order": "none"}, "notes_on_the_results": {"notes": ["Relaxed in a learned potential, the crystal itself gains a little by distorting, which may have lowered this surface energy by up to 0.09 J/m².", "Another cut of this face, which the learned potential puts about as low or lower, wasn't calculated to the end or failed a check.", "The remaining notes are on the crystal's structure and ground state.", "Another structure of this formula, one from the Materials Project in space group P4/n, lies 30 meV per atom below the crystal."]}, "run_times": {"this_property": ["The learned potential PET-OMat, first guess at the structure, which DFT may not use (17 atoms): 12 s on 4 vCPUs (AMD EPYC).", "The learned potential PET-OMat, screening and relaxations of candidate slabs, 3 runs (at most 112 atoms): from 4.6 min (1 face) to 8.2 min (13 faces) on 16 vCPUs (AMD EPYC), summing to 19 min.", "r²SCAN relaxation in a fixed cell, 2 runs (cell with vacuum): 36 s (34 atoms, 49 k-points, 4 steps) and 2.4 min (51 atoms, 25 k-points, 5 steps) on 16 vCPUs (AMD EPYC).", "r²SCAN single point, 3 runs: from 43 s (17 atoms, 10×10×10 k-mesh) to 5.2 min (17 atoms, 896 k-points) on 4 vCPUs, summing to 8.6 min.", "r²SCAN single point (51 atoms, 64 k-points, cell with vacuum): 2.5 min on 16 vCPUs (AMD EPYC).", "r²SCAN relaxation in a fixed cell, 2 runs (cell with vacuum): 83 s (51 atoms, 28 k-points, 5 steps) and 6.4 min (102 atoms, 16 k-points, 7 steps) on 16 vCPUs (AMD EPYC).", "r²SCAN single point, 4 runs: from 71 s (17 atoms, 840 k-points) to 3.4 min (102 atoms, 30 k-points, cell with vacuum) on 16 vCPUs (AMD EPYC), summing to 8.3 min.", "Together these used 11 vCPU-hours.", "These runs were for 4 cuts of its faces together."]}}